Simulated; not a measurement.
{"formula": "Tl2HgAuCl6", "space_group": "C2/m", "property": "orbital make-up of the electronic states", "method": {"name": "r²SCAN+rVV10, with Löwdin's projections of the states", "program": "our DFT code", "known_error": "In our tests on 61 crystals, our DFT code and VASP agreed within 0.05 eV on a centre and 1 point on a share nine times in ten, but another choice of orbitals often changes a share by 10 to 60% of itself, and typically moves a centre by 0.1 eV, or by 0.3 for an early metal's d and 0.7 for a metal's p."}, "notes": ["Our DFT code projects the states on free atoms' orbitals, made orthogonal by Löwdin's method, and our own script averages over energy, so counts and shares are approximate.", "A shell's centre is the mean energy of the middle 80% of its filled states, over all its element's atoms, and its marks are the means around their 10% and 90% points. Its count includes its share of the bonds, so a formally empty shell has one too.", "Energies are from the valence-band top, and states are counted down to −12 eV, or −17 for Tl 6s, Tl 6p, Hg 5d and Cl 3p. A shell may have gaps between its marks, so its centre is a mean and needn't be a level. Weight in a distant band can pull a mark far out, and the centre too.", "The shares of the highest filled and the lowest empty state are means over any states that are degenerate with them. Those within 0.3 eV can differ, since a flatter band nearby can outweigh that state.", "The rest of the states lies in shells that aren't named, such as most elements' outer s, or in no orbital, as between the atoms. Most metals' empty p shells aren't projected on, so their neighbours' counts and shares take in part of that weight.", "These states are calculated without spin–orbit coupling, which would split Au 5d, Hg 5d and Tl 6p.", "The remaining notes are on the crystal's structure and ground state.", "Without a U, the gap in r²SCAN+rVV10 of a compound with moments on an open d shell can be several times too narrow.", "r²SCAN+rVV10 can choose the wrong magnetic order, or give one to a crystal that really has none."], "values": {"filled_shells": {"Tl 6s": {"electrons_per_atom": 2.0, "centre_eV": -3.96, "lower_mark_eV": -5.5, "upper_mark_eV": -1.4}, "Tl 6p": {"electrons_per_atom": 0.7, "centre_eV": null, "lower_mark_eV": null, "upper_mark_eV": -2.1}, "Hg 5d": {"electrons_per_atom": 9.9, "centre_eV": -6.91, "lower_mark_eV": -7.6, "upper_mark_eV": -5.2}, "Au 5d": {"electrons_per_atom": 9.3, "centre_eV": -3.63, "lower_mark_eV": -5.7, "upper_mark_eV": -1.6}, "Cl 3p": {"electrons_per_atom": 5.5, "centre_eV": -3.11, "lower_mark_eV": -5.6, "upper_mark_eV": -1.7}}, "shares_within_0.3_eV_of_the_valence_band_top_percent": {"Cl 3p": 61, "Au 5d": 33, "Hg 5d": 2, "Tl 6p": 1, "the rest": 4}, "shares_within_0.3_eV_of_the_conduction_band_bottom_percent": {"Cl 3p": 54, "Au 5d": 39, "Hg 5d": 1, "Tl 6p": 1, "the rest": 5}, "shares_of_the_highest_filled_state_percent": {"Cl 3p": 62, "Au 5d": 31, "Hg 5d": 3, "Tl 6p": 1, "the rest": 4}, "shares_of_the_lowest_empty_state_percent": {"Cl 3p": 53, "Au 5d": 37, "Hg 5d": 2, "Tl 6p": 1, "the rest": 7}}, "structure": {"cell": {"a": 11.563, "b": 6.943, "c": 8.02, "beta": 118.75}, "sites": [["Tl", "4i", 0.2168, 0, 0.7042], ["Hg", "2a", 0, 0, 0], ["Au", "2d", 0, 0.5, 0.5], ["Cl", "4i", 0.229, 0, 0.1222], ["Cl", "8j", 0.053, 0.2535, 0.3325]], "relaxed_in": "r²SCAN+rVV10", "starting_structure": "a calculated one from the Alexandria database"}, "ground_state": {"method": "r²SCAN+rVV10", "program": "our DFT code", "energy_above_hull_meV_per_atom": 45, "magnetic_order": "antiferromagnetic"}, "notes_on_the_results": {"notes": ["Part of Tl 6p lies far down, among the s bands, which pull its lower mark down to −15.7 eV, and can pull its centre too, which comes out at −5.91 eV, so neither is given as a value."]}, "run_times": {"this_property": ["Our DFT code, r²SCAN+rVV10 single point with density of states (20 atoms, 60 k-points, 360-point k-mesh for the density of states, spin-polarised): 71 s on 16 vCPUs (AMD EPYC)."]}}